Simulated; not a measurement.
{"formula": "Tb4SiBr6", "space_group": "Pbam", "property": "plasma frequency and Fermi velocity", "method": {"name": "r²SCAN+rVV10", "program": "Our DFT code and BoltzTraP2 26.3.1", "known_error": "In our tests on 28 metals, its plasma frequencies missed the measured ones by 13% in the median and were mostly too high, most of all in the magnets Fe and FeSn, at 1.7 and 2.6 times the measured."}, "notes": ["BoltzTraP2 interpolated the bands from 384 irreducible k-points. The sums over the Fermi surface are at 300 K, without spin–orbit coupling. The plasma frequency is Drude's, unscreened. All electrons are taken to have one mean free path λ, which isn't calculated. Correlations that make electrons heavier are left out.", "The remaining notes are on the crystal's structure and ground state.", "Tb is calculated as trivalent, with its 4f electrons held in the core, so their moment and levels are left out. Its PAW file is pslibrary's, regenerated with an added f projector that was set by agreement with VASP."], "caution": "Some of these results are doubtful; see the notes after them.", "structure": {"cell": {"a": 13.089, "b": 13.91, "c": 4.022}, "sites": [["Tb", "4g", 0.119, 0.1599, 0], ["Tb", "4h", 0.1197, 0.9211, 0.5], ["Si", "2a", 0, 0, 0], ["Br", "4g", 0.2415, 0.3377, 0], ["Br", "4h", 0, 0.2585, 0.5], ["Br", "4h", 0.2419, 0.5891, 0.5]], "relaxed_in": "r²SCAN+rVV10", "starting_structure": "a measured one from the Crystallography Open Database"}, "values": {"plasma_frequency_eV": 1.89, "rms_fermi_velocity_1e5_m_per_s": 3.97, "resistivity_times_mean_free_path_1e-16_ohm_m2": 57.4, "lowest_plasma_frequency_eV": 0.4, "highest_plasma_frequency_eV": 3.22, "resistivity_times_mean_free_path_along_best_axis_1e-16_ohm_m2": 20.0, "resistivity_times_mean_free_path_along_worst_axis_1e-16_ohm_m2": 884}, "ground_state": {"method": "r²SCAN+rVV10", "program": "our DFT code", "energy_above_hull_meV_per_atom": 0, "magnetic_order_without_4f_moments": "none"}, "notes_on_the_results": {"notes": ["The plasma frequency is 3.22 eV along c, 0.41 along b and 0.40 along a, with a root mean square of 1.89. On their own k-mesh, these sums have 0.29 states per eV and atom at the Fermi level.", "The resistivity times λ is 20.0 × 10⁻¹⁶ Ω m² along c, 820 along a and 884 along b, with a harmonic mean of 57.4.", "Its free electrons move almost only along one direction. Such a metal often opens a gap by a Peierls distortion, which needs a larger cell or less symmetry than the relaxation allows."]}, "run_times": {"this_property": ["Our DFT code, r²SCAN+rVV10 single point with band energies, 7 runs (22 atoms, 56 k-points): from 21 s (bands at 28 k-points) to 1.7 min (bands at 384 k-points) on 16 vCPUs (AMD EPYC), summing to 6.0 min.", "BoltzTraP2, band interpolation and Boltzmann transport, 4 runs (22 atoms, 4 bands): from 2 s (69 irreducible k-points) to 3 s (384 irreducible k-points) on 4 vCPUs (AMD EPYC), summing to 10 s.", "Together these used 96 vCPU-minutes."]}}